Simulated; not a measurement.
{"formula": "In2ZrI6", "space_group": "R-3", "property": "relaxed structure and formation energy", "method": {"name": "r²SCAN+rVV10", "program": "our DFT code", "known_error": "On layered crystals in our tests, it missed measured formation enthalpies by 0.08 eV per atom and volumes by 1.9% on average. Its competing phases and elements may have used any of our builds. Put on one zero, their energies agreed within 0.13 meV per atom in nine of ten, but about one magnetic run in fifty ended in another state."}, "notes": ["The values with spin–orbit coupling rest on a further run, with no atom moved. All the others leave it out. In our tests on six compounds, our DFT code and VASP differed by 0.01 eV per atom on average in the coupling's effect on the formation energy.", "The hull is built from a list of measured and predicted phases of these elements, in the same method. Most of those were relaxed by a learned potential and then loosely by DFT, which in a few left the potential's cell as it was.", "In our tests the cohesive energies of 22 transition metals missed by 0.4 eV per atom on average, and a compound carries its elements' errors in proportion.", "The gap of a halide in r²SCAN+rVV10 is typically 25 to 35% too narrow, by our tests."], "caution": "Some of these results are doubtful; see the notes after them.", "structure": {"cell": {"a": 8.038, "c": 19.297}, "sites": [["In", "6c", 0, 0, 0.3015], ["Zr", "3a", 0, 0, 0], ["I", "18f", 0.0664, 0.3195, 0.0853]], "relaxed_in": "r²SCAN+rVV10", "before_relaxation": {"source": "a calculated one, made by putting other elements into a structure from the Materials Project or the Crystallography Open Database and relaxing it with the learned potential PET-OMat", "space_group": "R-3", "cell": {"a": 8.309, "c": 22.322}, "sites": [["In", "6c", 0, 0, 0.3329], ["Zr", "3a", 0, 0, 0], ["I", "18f", 0.0016, 0.2832, 0.0754]]}}, "values": {"formation_energy_eV_per_atom": -0.831, "energy_above_hull_meV_per_atom": 11, "cohesive_energy_eV_per_atom": 3.05, "band_gap_eV": 1.53, "gap_is_direct": false, "least_direct_gap_eV": 1.61, "density_g_per_cm3": 4.99, "volume_Å3_per_atom": 39.99, "magnetic_order": "none", "formation_energy_with_spin_orbit_eV_per_atom": -0.814, "band_gap_with_spin_orbit_eV": 1.46, "least_direct_gap_with_spin_orbit_eV": 1.55, "dimensions_of_bonding": 2, "is_polar": false, "nearest_neighbours_Å": {"Zr–I": 2.87, "In–I": 3.39}, "neighbours": {"In": "6 I (3 at 3.39 and 3 at 3.43 Å)", "Zr": "6 I at 2.87 Å [ZrI₆ octahedron]", "I": "1 Zr at 2.87 Å and 2 In at 3.39 and 3.43 Å"}, "lowest_mixture_of_other_formulas": [{"formula": "ZrI4", "space_group": "P2/c", "share_of_atoms": 0.556, "formation_energy_eV_per_atom": -1.061, "structure_is_from": "the Materials Project"}, {"formula": "InI", "space_group": "Cmcm", "share_of_atoms": 0.444, "formation_energy_eV_per_atom": -0.522, "structure_is_from": "the Materials Project"}], "energy_above_that_mixture_meV_per_atom": -10}, "notes_on_the_results": {"notes": ["DFT reaches this structure both by itself and after a learned potential has taken the relaxation's first steps. No distortion of lower symmetry was looked for, except any that an order of spins or orbitals brings, so the crystal may be unstable against one.", "The crystal's relaxation moved far from the starting structure.", "Through its 6 I, In shares edges with 3 In and 3 Zr. Through its 6 I, Zr shares edges with 6 In.", "The strongest bonds, judged by their lengths, form layers, and the shortest contact between those is I–I at 4.03 Å.", "The formation energy is relative to fcc In, ω-Zr (lower in r²SCAN+rVV10 than its usual form) and solid I₂.", "The crystal lies 11 meV per atom above another structure of this formula, one from Alexandria in space group P2_1/c. That structure has a formation energy of −0.842 eV per atom and 39.0 Å³ per atom, and is listed with 18 atoms in its primitive cell. On its own mesh of k-points, that structure's gap is 1.4 eV in r²SCAN+rVV10.", "No moments survive from a start with parallel spins.", "The band gap is indirect, from the zone-boundary point k = (0, 0.5, 1) to Γ. The least direct gap lies at the zone-boundary point k = (0, 0.5, 1). Here k is in the reciprocal axes of the conventional cell."]}, "run_times": {"relaxation_and_ground_state": ["Our DFT code, r²SCAN+rVV10 single point, 3 runs (9 atoms): from 5 s (16 k-points) to 8 s (3×3×3 k-mesh, spin-polarised) on 4 vCPUs (Intel Xeon 6975P-C), summing to 20 s.", "Our DFT code, r²SCAN+rVV10 relaxation, 4 runs (9 atoms): from 5 s (16 k-points, 2 steps) to 24 s (3×3×3 k-mesh, 6 steps) on 4 vCPUs, summing to 53 s.", "Our DFT code, r²SCAN+rVV10 single point with band energies, 3 runs (9 atoms, 3×3×3 k-mesh): from 6 s (bands at 15 k-points) to 10 s (bands at 36 k-points) on 4 vCPUs, summing to 26 s.", "Our DFT code, r²SCAN+rVV10+SOC single point with band energies (9 atoms, 16 k-points, bands at 7 k-points): 20 s on 4 vCPUs (Intel Xeon Platinum 8488C).", "Together these used 7.9 vCPU-minutes."]}}